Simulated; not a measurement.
{"formula": "Cu2MnTeO6", "space_group": "R3", "property": "magnetic ground state among collinear orders", "method": {"name": "r²SCAN+U (U = 1.7 eV on Mn)", "program": "dft", "known_error": "On oxides and halides with a U in our tests, it told rightly whether a magnet has a net moment or is an antiferromagnet in 158 of 184, missed measured ordered moments by 0.3 μB on average, and gave an order to 10 of 11 that really have none. Its competing phases and elements may have used one too. Put on one zero, their energies agreed within 0.13 meV per atom in nine of ten, but about one magnetic run in fifty ended in another state."}, "notes": ["The moments are spins alone, and a site's is that within a sphere whose radius is about 0.4 of its atom's shortest bond.", "A label such as Cu1 counts that element's sites, in the structure's order.", "The values with spin–orbit coupling rest on a further run, with no atom moved and the spins started along c. All the others leave it out.", "The polarisation is averaged over about 0.1 eV.", "r²SCAN binds monovalent Cu in oxides too weakly against divalent Cu and the metal, by about 0.1 eV for each Cu atom in our test against measurement. So it makes Cu₂O unstable against CuO and Cu, though the real one is stable."], "caution": "Some of these results are doubtful; see the notes after them.", "structure": {"cell": {"a": 5.177, "c": 14.153}, "sites": [["Cu", "3a", 0, 0, 0], ["Cu", "3a", 0, 0, 0.4853], ["Mn", "3a", 0, 0, 0.2038], ["Te", "3a", 0, 0, 0.6884], ["O", "9b", 0.0146, 0.7141, 0.6005], ["O", "9b", 0.0278, 0.3343, 0.7577]], "relaxed_in": "r²SCAN+U (U = 1.7 eV on Mn)", "starting_structure": "a calculated one from the Alexandria database"}, "values": {"magnetic_order": "ferrimagnetic", "kind_of_order_is_decided_in_this_method": true, "net_moment_μB_per_formula_unit": 3.0, "magnetisation_T": 0.32, "site_moments_μB": {"Cu1": -0.73, "Cu2": -0.52, "Mn": 4.15, "O1": -0.1, "O2": -0.08}, "spin_polarisation_at_fermi_level_percent": 100, "whole_band_gap_of_the_insulating_spin_eV": 1.68, "with_spin_orbit": {"sizes_of_spin_moments_μB": {"Cu": {"from": 0.52, "to": 0.73}, "Mn": 4.14}, "net_spin_moment_μB_per_formula_unit": 3.0}, "without_it_on_the_same_k_points": {"sizes_of_spin_moments_μB": {"Cu": {"from": 0.52, "to": 0.73}, "Mn": 4.15}, "net_spin_moment_μB_per_formula_unit": 3.0}, "list_of_orders": [{"order": "the ground state's order (spins opposed in all of the Cu1–Mn pairs at 2.88 Å, all of the Cu2–Mn pairs at 3.08 Å and none of the Cu1–Cu2 pairs at 3.95 Å)", "energy_meV_per_magnetic_atom": -24}, {"order": "spins opposed in none of the Cu1–Mn pairs at 2.88 Å, all of the Cu2–Mn pairs at 3.08 Å and none of the Cu1–Cu2 pairs at 3.95 Å", "energy_meV_per_magnetic_atom": -10.9}, {"order": "parallel spins", "energy_meV_per_magnetic_atom": 0}]}, "ground_state": {"method": "r²SCAN+U", "program": "dft", "energy_above_hull_meV_per_atom": 69}, "notes_on_the_results": {"notes": ["By their coarse meshes of k-points, the list's energies can be several meV off.", "Spins are opposed in all of the Cu1–Mn pairs at 2.89 Å and in all of the Cu2–Mn pairs at 3.08 Å.", "This is the lowest state found from 16 collinear starts. The list's distances and energies, per Cu or Mn atom, are from rougher runs with fewer k-points, on the structure relaxed from parallel spins. With the two compared states relaxed and with the full k-points, this state lies 27 meV per Cu or Mn atom below parallel spins. The list leaves out further states, from +9.0 up.", "The Cu ions lie on a symmetry axis and, by a rough count from the net moment, may have their d level partly filled, and no run started from a Jahn–Teller distortion that alternates from ion to ion. So r²SCAN+U could have missed a gap that needs such a distortion, or an order of the orbitals or charges.", "The electrons with a U may settle in several states, and this is the lowest that a search found in this cell.", "It is a half-metal, with its gap in the minority spin.", "The crystal comes out as a metal with its U, which suits insulators: a U favours moments, and an order of charges or orbitals that would open a gap can be missed."]}}